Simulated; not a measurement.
{"formula": "Nb3B2", "space_group": "P4/mbm", "property": "surface energy and work function", "of": {"face": "(1 0 0)", "termination": "Nb, with B at 0.45 Å beneath it as cut"}, "method": {"name": "r²SCAN on a slab", "program": "dft", "known_error": "In our r²SCAN tests, work functions were 0.2 eV too low on average and up to 0.7 (37 faces of 16 crystals), and five elements' mean surface energies within 21% of measurement; compounds' are untested."}, "notes": ["The surface stress is rough: in our test on one face of a metal, it went from 0.8 to 1.9 N/m with the mesh and the thickness.", "The cut breaks 39.1 Nb–Nb (2.82 to 3.23 Å) and 29.3 Nb–B (2.51 to 2.53 Å) bonds per nm², for the two new faces together.", "The slab is bare and stoichiometric. A learned potential (PET-OMat) chose its cut and starting positions, from which r²SCAN relaxed it. A reconstruction may have been missed, and no other thickness was tried."], "values": {"surface_energy_J_per_m2": 3.3, "work_function_eV": 3.84, "tensile_surface_stress_averaged_over_directions_N_per_m": 2.2, "outer_atoms_move_out_from_slab_middle_A": {"Nb": -0.18}}, "measured": ["Measured on Nb3B2 (P4/mbm): work function 3.3 eV (thermionic emission).", "Measured on Nb3B2 (P4/mbm): work function 3.37 eV (298 K)."], "structure": {"cell": {"a": 6.206, "c": 3.296}, "sites": [["Nb", "2a", 0, 0, 0], ["Nb", "4h", 0.1784, 0.6784, 0.5], ["B", "4g", 0.3946, 0.8946, 0]], "relaxed_in": "r²SCAN", "starting_structure": "a calculated one from the Materials Project", "slab": {"atoms": 30, "thickness_A": 18.6, "surface_cell": {"a": 3.3, "b": 6.21, "gamma": 90.0}}}, "ground_state": {"method": "r²SCAN", "program": "dft", "energy_above_hull_meV_per_atom": 0, "magnetic_order": "none"}, "run_times": {"this_property": ["The learned potential PET-OMat, first guess at the structure, which DFT may not use (10 atoms): 14 s on 4 vCPUs (AMD EPYC).", "The learned potential PET-OMat, screening and relaxations of candidate slabs, 4 runs (at most 112 atoms): from 31 s (1 face) to 2.2 min (11 faces) on 16 vCPUs, summing to 4.4 min.", "r²SCAN relaxation in a fixed cell, 4 runs (cell with vacuum): from 2.1 min (40 atoms, 36 k-points, 5 steps) to 3.8 min (30 atoms, 55 k-points, 6 steps) on 16 vCPUs, summing to 11 min.", "r²SCAN single point, 7 runs: from 8 s (10 atoms, 1,683 k-points) to 49 s (30 atoms, 119 k-points, cell with vacuum) on 16 vCPUs (AMD EPYC), summing to 3.5 min.", "Together these used 5.0 vCPU-hours.", "These runs were for 4 cuts of its faces together."]}}